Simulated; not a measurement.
{"formula": "CaPdGaGe2", "space_group": "I-4m2", "property": "plasma frequency and Fermi velocity", "method": {"name": "r²SCAN", "program": "The DFT code and BoltzTraP2 26.3.1", "known_error": "In our tests on 28 metals, its plasma frequencies missed the measured ones by 13% in the median and were mostly too high, most of all in the magnets Fe and FeSn, at 1.7 and 2.6 times the measured."}, "notes": ["BoltzTraP2 interpolated the bands from 187 irreducible k-points. The sums over the Fermi surface are at 300 K, without spin–orbit coupling. The plasma frequency is Drude's, unscreened. All electrons are taken to have one mean free path λ, which isn't calculated. Correlations that make electrons heavier are left out."], "structure": {"cell": {"a": 4.208, "c": 10.735}, "sites": [["Ca", "2a", 0, 0, 0], ["Pd", "2c", 0, 0.5, 0.25], ["Ga", "2d", 0, 0.5, 0.75], ["Ge", "4e", 0, 0, 0.385]], "relaxed_in": "r²SCAN", "starting_structure": "a calculated one from the Alexandria database"}, "values": {"plasma_frequency_eV": 4.5, "rms_fermi_velocity_1e5_m_per_s": 7.6, "resistivity_times_mean_free_path_1e-16_ohm_m2": 19.2, "lowest_plasma_frequency_eV": 4.01, "highest_plasma_frequency_eV": 4.73, "resistivity_times_mean_free_path_along_best_axis_1e-16_ohm_m2": 17.9, "resistivity_times_mean_free_path_along_worst_axis_1e-16_ohm_m2": 22.6}, "ground_state": {"method": "r²SCAN", "program": "dft", "energy_above_hull_meV_per_atom": 54, "magnetic_order": "none"}, "notes_on_the_results": {"notes": ["The plasma frequency is 4.73 eV in the ab plane and 4.01 along c, with a root mean square of 4.50. On their own k-mesh, these sums have 0.26 states per eV and atom at the Fermi level.", "The resistivity times λ is 17.9 × 10⁻¹⁶ Ω m² in the ab plane and 22.6 along c, with a harmonic mean of 19.2."]}, "run_times": {"this_property": ["r²SCAN single point with band energies, 3 runs (5 atoms, 512 k-points): from 18 s (bands at 89 k-points) to 33 s (bands at 320 k-points) on 4 vCPUs (Intel Xeon), summing to 77 s.", "BoltzTraP2, band interpolation and Boltzmann transport, 2 runs (5 atoms, 4 bands): 7 s (187 irreducible k-points) and 8 s (89 irreducible k-points) on 4 vCPUs (Intel Xeon).", "Together these used 6.1 vCPU-minutes."]}}